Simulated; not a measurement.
{"formula": "BaY2GeN4", "space_group": "Cmcm", "property": "lattice thermal conductivity", "of": {"temperature_K": 600}, "method": {"name": "the phonons' Boltzmann equation with three-phonon, four-phonon and isotope scattering, and wave-like tunnelling between branches, on forces from r²SCAN", "program": "The DFT code, phono3py 4.13 and FourPhonon 1.3, with our own scripts for the force constants", "known_error": "In our test of r²SCAN near 300 K on 44 crystals that are bonded in three dimensions, it lay typically 13% above single crystals' measured values and 50% above polycrystals', and one in ten was off by a factor of 2."}, "notes": ["The crystal is taken as perfectly ordered, and any mixing of its elements on one kind of site, as in a solid solution, would usually lower the conductivity, and greatly if their masses differ widely.", "The conductivity is a mean over directions, for the perfect lattice as it is at 0 K, whether or not that survives to this temperature.", "The force constants were fitted to the forces in 86 randomly displaced supercells, with Born charges found by perturbation theory with r²SCAN.", "The strongest bonds set the cubic forces' share, which says little of a loosely held atom.", "The carriers' medians are weighted by the heat that each mode carries, and that of the free path needn't be the product of the other two. These medians follow whichever modes still carry the heat, so more scattering can raise them.", "Branches are counted from the lowest at each wavevector.", "The phonons' mesh has 750 wavevectors, and a listed mode's share of the heat is that of all its equivalent wavevectors together. The modes nearest Γ also stand for the longer waves that the mesh misses, so their shares, and those of the lowest frequencies, depend on the mesh.", "Tunnelling between branches is in the conductivity, and is left out of the shares of the heat and of the medians.", "Wavevectors q are in the reciprocal axes of the conventional cell.", "The remaining notes are on the crystal's structure and ground state.", "The gap in r²SCAN is typically 20 to 30% too narrow, by our tests."], "structure": {"cell": {"a": 3.433, "b": 12.198, "c": 11.83}, "sites": [["Ba", "4c", 0, 0.0904, 0.25], ["Y", "8f", 0, 0.3692, 0.0396], ["Ge", "4c", 0, 0.819, 0.25], ["N", "4a", 0, 0, 0], ["N", "4c", 0, 0.4054, 0.25], ["N", "8f", 0, 0.2576, 0.6176]], "relaxed_in": "r²SCAN", "starting_structure": "a calculated one from the Alexandria database"}, "values": {"conductivity_W_per_m_K": 3.7, "conductivity_by_axis_W_per_m_K": {"a": 4.5, "b": 3.1, "c": 3.4}, "isotopically_pure_conductivity_W_per_m_K": 3.7, "conductivity_in_100_nm_grains_W_per_m_K": 2.8, "conductivity_by_axis_within_one_100_nm_grain_W_per_m_K": {"a": 3.7, "b": 2.2, "c": 2.5}, "frequency_below_which_heat_is_carried_in_100_nm_grains_cm-1": {"50%": 93, "90%": 316}, "percent_of_heat_by_the_lowest_three_branches_in_100_nm_grains": 42, "lattice_thermal_diffusivity_mm2_per_s": 1.5, "isochoric_heat_capacity_MJ_per_m3_K": 2.52, "heat_carriers": {"median_free_path_nm": 18, "median_speed_km_per_s": 3.1, "median_lifetime_ps": 6.3, "percent_of_heat_capacity_that_carries_half_the_heat": 0.79}, "frequency_below_which_heat_is_carried_cm-1": {"50%": 66, "90%": 253}, "percent_of_heat_by_frequency_cm-1": {"0 to 50": 35, "50 to 100": 29, "100 to 150": 13, "150 to 200": 9, "200 to 250": 4, "250 to 300": 2, "300 to 350": 3, "350 to 400": 1, "over 400": 4}, "percent_of_heat_by_branch": {"1": 14, "2": 21, "3": 20, "4": 5, "5": 4, "6": 2, "7 to 48": 33}, "modes_that_carry_the_most_heat": [{"branch": 3, "at": "q = (0, 1/5, 1/5)", "equivalent_wavevectors": 4, "frequency_cm-1": 49, "speed_km_per_s": 6.0, "lifetime_ps": 19, "percent_of_heat": 2.8}, {"branch": 3, "at": "q = (0, 1/5, 0)", "equivalent_wavevectors": 2, "frequency_cm-1": 36, "speed_km_per_s": 6.6, "lifetime_ps": 28, "percent_of_heat": 2.8}, {"branch": 3, "at": "q = (0, 0, 1/5)", "equivalent_wavevectors": 2, "frequency_cm-1": 38, "speed_km_per_s": 6.5, "lifetime_ps": 24, "percent_of_heat": 2.4}, {"branch": 2, "at": "q = (0, 0, 1/5)", "equivalent_wavevectors": 2, "frequency_cm-1": 21, "speed_km_per_s": 3.7, "lifetime_ps": 72, "percent_of_heat": 2.4}, {"branch": 3, "at": "q = (1/15, 0, 0)", "equivalent_wavevectors": 2, "frequency_cm-1": 41, "speed_km_per_s": 6.2, "lifetime_ps": 21, "percent_of_heat": 2.3}, {"branch": 2, "at": "q = (1/15, 1/5, 0)", "equivalent_wavevectors": 4, "frequency_cm-1": 33, "speed_km_per_s": 3.8, "lifetime_ps": 35, "percent_of_heat": 2.2}, {"branch": 3, "at": "q = (1/15, 0, 1/5)", "equivalent_wavevectors": 4, "frequency_cm-1": 54, "speed_km_per_s": 5.8, "lifetime_ps": 14, "percent_of_heat": 2.0}, {"branch": 1, "at": "q = (1/15, 1/5, 1/5)", "equivalent_wavevectors": 8, "frequency_cm-1": 38, "speed_km_per_s": 3.5, "lifetime_ps": 20, "percent_of_heat": 2.0}], "heat_capacity_weighted_anharmonic_linewidth_percent_of_frequency": 3.9, "cubic_forces_at_classical_thermal_displacements_percent_of_harmonic": 21, "four_phonon_percent_of_heat_carrying_phonons_scattering": 12, "tunnelling_percent_of_conductivity": 11}, "ground_state": {"method": "r²SCAN", "program": "dft", "energy_above_hull_meV_per_atom": 64, "magnetic_order": "none"}, "notes_on_the_results": {"notes": ["The conductivity would be 14% higher without four-phonon scattering, and unchanged in the relaxation-time approximation.", "Our own correction for the longest sound waves, which phono3py's mesh samples poorly, gives 11% of the conductivity.", "The grains' walls are taken to scatter every phonon. The conductivity in grains includes 0.42 W/(m K) of tunnelling, which was calculated again with the walls' scattering added to the modes' widths. The values by axis within one grain include tunnelling.", "Tunnelling isn't calculated again for the mean values without four-phonon scattering and with one isotope of each element, but is held at 0.41 W/(m K).", "By the fitted force constants, the lowest optical mode at Γ is 72 cm⁻¹, moving the atoms mostly along a, with 94% of its kinetic energy on Ba; and the lowest mode of the waves that double the cell, at q = (0, 0, 1/2), is 46 cm⁻¹, moving the atoms mostly along b, with 39% of its kinetic energy on Y, 33% on Ba, 15% on Ge and 12% on N. A mode can be low because its atoms are heavy, so these shares needn't show which atom is held most loosely.", "A separate calculation of its harmonic spectrum, by frozen waves, found no imaginary mode at its own wavevectors."]}, "run_times": {"this_property": ["Drawing of randomly displaced supercells: 3 s on 4 vCPUs (Intel Xeon).", "r²SCAN single point, 90 runs: from 9 s (48 atoms, 12 k-points) to 47 s (80 atoms, 6 k-points) on 16 vCPUs, summing to 26 min.", "r²SCAN DFPT permittivity and Born charges with their ground state (16 atoms, 96 k-points, further k-points of its own for the field's response): 39 s on 16 vCPUs (AMD EPYC).", "phono3py and FourPhonon, phonon Boltzmann transport with three-phonon scattering and randomly sampled four-phonon processes, after a fit of force constants to given forces (16 atoms, 750 three-phonon q-points): 7.0 min on 16 vCPUs (Intel Xeon).", "Together these used 8.9 vCPU-hours."]}}